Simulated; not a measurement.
{"formula": "CdGeN2", "space_group": "Pna2_1", "property": "Seebeck coefficient against doping and temperature", "of": {"carriers": "holes"}, "method": {"name": "Boltzmann equation at a constant relaxation time, on r²SCAN's bands with spin–orbit coupling", "program": "The DFT code and BoltzTraP2 26.3.1"}, "notes": ["BoltzTraP2 interpolated the bands from 346 k-points that symmetry leaves distinct, and misses further points near the edges by about 2 meV.", "Each mass is that of one parabolic band with as many holes and the same conductivity or Seebeck coefficient.", "The values without an axis are for grains of all orientations side by side.", "While one sign of carrier conducts, the coefficient depends on how the relaxation time changes with energy, and not on its length. The second set of values has scattering in proportion to the density of states, which in doped crystals missed measurements by more, nearly always falling short, and sometimes had the wrong sign.", "Doping only moves the Fermi level in the static crystal's bands, which is crude at 10²¹ per cm³. Phonon drag and polarons are left out, and whether the crystal can be so doped or so heated isn't calculated.", "The remaining notes are on the crystal's structure and ground state.", "The gap in r²SCAN is typically 20 to 30% too narrow, by our tests."], "caution": "Some of these results are doubtful; see the notes after them.", "structure": {"cell": {"a": 5.613, "b": 6.891, "c": 5.425}, "sites": [["Cd", "4a", 0.0789, 0.1236, 0], ["Ge", "4a", 0.0662, 0.6254, 0.0033], ["N", "4a", 0.0475, 0.5928, 0.3435], ["N", "4a", 0.1143, 0.1576, 0.4151]], "relaxed_in": "r²SCAN", "starting_structure": "a calculated one from the Materials Project"}, "values": {"net_doping_per_cm3": [1e+18, 1e+19, 1e+20, 1e+21], "seebeck_coefficient_microvolt_per_K": {"300 K": [714, 516, 322, 151], "600 K": [803, 605, 407, 214], "900 K": [836, 643, 445, 248]}, "seebeck_coefficient_with_scattering_by_density_of_states_microvolt_per_K": {"300 K": [623, 425, 233, 75], "600 K": [734, 536, 339, 155], "900 K": [102, 584, 397, 205]}, "seebeck_coefficient_by_axis_microvolt_per_K": {"a": {"300 K": [713, 514, 319, 151], "600 K": [808, 609, 412, 219], "900 K": [844, 651, 453, 256]}, "b": {"300 K": [727, 529, 334, 158], "600 K": [822, 624, 426, 233], "900 K": [857, 668, 470, 274]}, "c": {"300 K": [712, 514, 320, 149], "600 K": [796, 598, 400, 205], "900 K": [826, 630, 432, 234]}}, "conductivity_over_relaxation_time_1e18_per_ohm_m_s": {"300 K": [0.018, 0.18, 1.7, 16], "600 K": [0.013, 0.13, 1.3, 12], "900 K": [0.0098, 0.098, 0.97, 9.2]}, "conductivity_over_relaxation_time_by_axis_1e18_per_ohm_m_s": {"a": {"300 K": [0.015, 0.15, 1.4, 13], "600 K": [0.011, 0.11, 1.1, 9.9], "900 K": [0.0085, 0.084, 0.84, 8.0]}, "b": {"300 K": [0.0073, 0.073, 0.74, 7.0], "600 K": [0.006, 0.06, 0.6, 5.8], "900 K": [0.0051, 0.051, 0.51, 4.9]}, "c": {"300 K": [0.031, 0.31, 3.0, 27], "600 K": [0.022, 0.22, 2.2, 20], "900 K": [0.016, 0.16, 1.6, 15]}}, "undoped_seebeck_coefficient_microvolt_per_K": {"900 K": -655}, "undoped_seebeck_coefficient_with_scattering_by_density_of_states_microvolt_per_K": {"900 K": -718}, "undoped_seebeck_coefficient_by_axis_microvolt_per_K": {"a": {"900 K": -667}, "b": {"900 K": -713}, "c": {"900 K": -591}}, "undoped_conductivity_over_relaxation_time_1e18_per_ohm_m_s": {"900 K": 0.002}, "undoped_conductivity_over_relaxation_time_by_axis_1e18_per_ohm_m_s": {"a": {"900 K": 0.002}, "b": {"900 K": 0.002}, "c": {"900 K": 0.0022}}, "undoped_carriers_of_each_sign_per_cm3": {"900 K": 1.3e+16}, "fermi_level_below_the_valence_band_top_eV": {"300 K": [-0.14, -0.08, -0.02, 0.06], "600 K": [-0.36, -0.24, -0.12, 0.01], "900 K": [-0.6, -0.42, -0.24, -0.05]}, "conductivity_mass_in_electron_masses": {"300 K": [1.6, 1.6, 1.6, 1.8], "600 K": [2.2, 2.2, 2.2, 2.4], "900 K": [2.9, 2.9, 2.9, 3.1]}, "seebeck_mass_in_electron_masses": {"300 K": [5.5, 5.6, 5.6, 6.2], "600 K": [5.5, 5.5, 5.5, 5.4], "900 K": [4.9, 4.9, 4.9, 4.8]}, "highest_power_factor_over_relaxation_time_1e10_W_per_m_K2_s": {"300 K": 36, "600 K": 54, "900 K": 56}, "doping_at_that_power_factor_per_cm3": {"300 K": 1e+21, "600 K": 1e+21, "900 K": 1e+21}, "seebeck_coefficient_at_that_power_factor_microvolt_per_K": {"300 K": 151, "600 K": 214, "900 K": 248}, "gap_of_these_bands_eV": 1.44}, "ground_state": {"method": "r²SCAN", "program": "dft", "energy_above_hull_meV_per_atom": 0, "magnetic_order": "none"}, "notes_on_the_results": {"notes": ["The bands have a gap of 1.44 eV, against a gap of 1.45 eV without spin–orbit coupling.", "Within 0.3 eV of their top, the valence bands have maxima at the zone-boundary point k = (0, 0.5, 0.5) (one valley, shared by 2 bands), at Γ (one valley, 0.02 eV lower), at a point near k = (0.33, 0.37, 0) (4 valleys, with one spin, 0.07 eV lower), at a point near k = (0.33, 0.35, 0) (2 valleys, with one spin, 0.09 eV lower) and further off at other points. Here k is in the reciprocal axes of the conventional cell. Valleys with a barrier of under 15 meV between them count as one. Where the coupling parts the spins, a valley that is named for a point may lie beside it.", "At 900 K and light doping, the undoped crystal's own electrons and holes shrink the second set's values, which then hang on the gap.", "The undoped values hang on the gap, and the coefficient above all on the assumption that electrons and holes have the same relaxation time. At 900 K they hold only for a perfect crystal, since a real one's defects can outnumber so few carriers. At 900 K the coefficient can be tens of μV/K off, since the sums count no state over 18 kT from the Fermi level. At 300 and 600 K the gap is too wide for the sums to give them.", "The highest power factor is sought among the dopings of 10¹⁷ to 10²¹ per cm³ that give the coefficient the carriers' own sign, and leave the Fermi level within 0.5 eV of the gap. At 300, 600 and 900 K it is still rising at one of those limits."], "on_the_method": {"known_error": "In our only tests with gaps over 1 eV in r²SCAN, on three oxides and TiCoSb, whose gaps reach 2.2 eV, it fell short of all 14 measured coefficients, typically by a third."}}, "run_times": {"this_property": ["r²SCAN+SOC single point with band energies, 4 runs (16 atoms, 48 k-points): from 18 s (bands at 4 k-points) to 1.8 min (bands at 199 k-points) on 16 vCPUs (AMD EPYC), summing to 4.0 min.", "BoltzTraP2, band interpolation and Boltzmann transport (16 atoms, 18 bands, 346 irreducible k-points): 14 s on 4 vCPUs (AMD EPYC).", "BoltzTraP2, band interpolation and search for valleys (16 atoms, 18 bands, 346 irreducible k-points): 12 s on 4 vCPUs (AMD EPYC).", "Together these used 65 vCPU-minutes."]}}